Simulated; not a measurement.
{"formula": "ZrN", "space_group": "Fm-3m", "property": "the elastic constants, and the bulk, shear and Young's moduli", "method": {"name": "small strains, starting from the crystal as relaxed in PBE+D3", "program": "our DFT code", "run_in": "PBE+D3", "as_run": ["Our DFT code strained the relaxed crystal, in PBE+D3."], "in_general": "The cell is strained slightly along each independent direction, its atoms are relaxed, and the elastic constants are read from the stresses, in the ground state's own method and magnetic order. The moduli are Hill's means for a dense polycrystal at 0 K. They say how a perfect crystal gives at first, and nothing of when it yields or breaks. Our DFT code, VASP or ABINIT gives the forces and stresses, and our own scripts fit the constants to them. Outside our DFT code they also relax the atoms, and they correct VASP's stress for its cutoff."}, "notes": ["Our DFT code strained the relaxed crystal, in PBE+D3."], "structure": {"cell": {"a": 4.559}, "sites": [["Zr", "4a", 0, 0, 0], ["N", "4b", 0.5, 0.5, 0.5]], "relaxed_in": "PBE+D3", "starting_structure": "a measured one from the Crystallography Open Database"}, "values": {"bulk_modulus_in_GPa": 264, "shear_modulus_in_GPa": 157, "Young's_modulus_in_GPa": 394}, "notes_on_the_results": {"notes": ["Elastic constants in GPa (atoms relaxed under strains of about 2%): C₁₁ = 578, C₁₂ = 108, C₄₄ = 119.", "A polycrystal, by Hill's mean: bulk modulus 264 GPa, shear modulus 157 GPa, Young's modulus 394 GPa, Poisson's ratio 0.25."]}, "run_times": {"this_calculation": ["Our DFT code, PBE+D3 relaxation in a fixed cell for the elastic constants, 2 runs (2 atoms, 25×25×25 k-mesh, 1 step): 4 to 5 s each on 16 vCPUs."]}}